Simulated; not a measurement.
{"formula": "SrCuP2O7", "space_group": "P2_1/c", "property": "band gap", "method": {"name": "HSE06, without phonons or spin–orbit coupling", "program": "dft", "known_error": "In our tests on nine magnetic oxides of copper, HSE06's gap was always wider than the measured one, by 1.4 eV on average."}, "notes": ["Excitations within a partly filled d shell can absorb light far below this gap.", "Coordinates of k are in the reciprocal axes of the conventional cell.", "The remaining notes are on the crystal's structure and ground state.", "r²SCAN can choose the wrong magnetic order, or give one to a crystal that really has none."], "values": {"band_gap_eV": 4.36, "gap_type": "direct", "valence_top_at": "zone-boundary point k = (0.5, 0, −0.5)", "conduction_bottom_at": "zone-boundary point k = (0.5, 0, −0.5)", "least_direct_gap_eV": 4.36, "sizes_of_the_largest_moments_within_atomic_spheres_μB": {"Cu": 0.78}}, "structure": {"cell": {"a": 5.417, "b": 8.116, "c": 13.504, "beta": 112.93}, "sites": [["Sr", "4e", 0.006, 0.1534, 0.218], ["Cu", "4e", 0.3241, 0.6451, 0.6137], ["P", "4e", 0.331, 0.1928, 0.0115], ["P", "4e", 0.404, 0.0377, 0.6597], ["O", "4e", 0.119, 0.1736, 0.9], ["O", "4e", 0.1757, 0.0606, 0.6957], ["O", "4e", 0.2747, 0.0939, 0.0978], ["O", "4e", 0.3165, 0.1166, 0.5424], ["O", "4e", 0.3381, 0.6253, 0.7663], ["O", "4e", 0.3793, 0.6628, 0.4778], ["O", "4e", 0.4784, 0.6401, 0.1504]], "relaxed_in": "r²SCAN", "starting_structure": "a measured one from the Crystallography Open Database"}, "ground_state": {"method": "r²SCAN", "program": "dft", "energy_above_hull_meV_per_atom": 0, "band_gap_eV": 1.73, "magnetic_order": "antiferromagnetic"}, "run_times": {"this_property": ["HSE06 single point with band energies (44 atoms, 18 k-points, bands at 3 k-points, spin-polarised): 78 s on 32 vCPUs (AMD EPYC)."]}}